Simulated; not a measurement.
{"formula": "BaIrIn3", "space_group": "Pnma", "property": "plasma frequency and Fermi velocity", "method": {"name": "r²SCAN", "program": "The DFT code and BoltzTraP2 26.3.1", "known_error": "In our tests on 28 metals, its plasma frequencies missed the measured ones by 13% in the median and were mostly too high, most of all in the magnets Fe and FeSn, at 1.7 and 2.6 times the measured."}, "notes": ["BoltzTraP2 interpolated the bands from 1296 irreducible k-points. The sums over the Fermi surface are at 300 K, without spin–orbit coupling. The plasma frequency is Drude's, unscreened. All electrons are taken to have one mean free path λ, which isn't calculated. Correlations that make electrons heavier are left out."], "values": {"plasma_frequency_eV": 3.24, "rms_fermi_velocity_1e5_m_per_s": 4.49, "resistivity_times_mean_free_path_1e-16_ohm_m2": 22.4, "lowest_plasma_frequency_eV": 2.69, "highest_plasma_frequency_eV": 4.12, "resistivity_times_mean_free_path_along_best_axis_1e-16_ohm_m2": 14.4, "resistivity_times_mean_free_path_along_worst_axis_1e-16_ohm_m2": 32.1}, "structure": {"cell": {"a": 9.214, "b": 4.601, "c": 12.235}, "sites": [["Ba", "4c", 0.184, 0.25, 0.0011], ["Ir", "4c", 0.1067, 0.25, 0.3562], ["In", "4c", 0.0557, 0.25, 0.5785], ["In", "4c", 0.3616, 0.25, 0.7217], ["In", "4c", 0.3768, 0.25, 0.2743]], "relaxed_in": "r²SCAN", "starting_structure": "a calculated one from the Alexandria database"}, "ground_state": {"method": "r²SCAN", "program": "dft", "energy_above_hull_meV_per_atom": 23, "magnetic_order": "none"}, "notes_on_the_results": {"notes": ["The plasma frequency is 4.12 eV along b, 2.71 along c and 2.69 along a, with a root mean square of 3.24. On their own k-mesh, these sums have 0.52 states per eV and atom at the Fermi level.", "The resistivity times λ is 14.4 × 10⁻¹⁶ Ω m² along b, 30.4 along c and 32.1 along a, with a harmonic mean of 22.4."]}, "run_times": {"this_property": ["r²SCAN single point with band energies, 10 runs (20 atoms, 108 k-points): from 20 s (bands at 36 k-points) to 1.7 min (bands at 320 k-points) on 16 vCPUs (AMD EPYC), summing to 11 min.", "BoltzTraP2, band interpolation and Boltzmann transport, 5 runs (20 atoms): from 3 s (10 bands, 36 irreducible k-points) to 11 s (11 bands, 1,296 irreducible k-points) on 4 vCPUs (AMD EPYC), summing to 25 s.", "Together these used 2.9 vCPU-hours."]}}